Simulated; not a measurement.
{"formula": "FrBiSe2", "space_group": "R-3m", "property": "effective masses", "method": {"name": "r²SCAN+rVV10 without spin–orbit coupling or phonons, as the bare bands' conductivity masses, averaged over each edge's carriers at 300 K", "program": "The DFT code and BoltzTraP2 26.3.1", "known_error": "Without spin–orbit coupling, masses in compounds of Tl, Pb, Bi, Po or At can be far off, and in our tests on two lead chalcogenides were about four times the measured ones or more."}, "notes": ["A carrier's mass is the harmonic mean over directions.", "The distance to the next band is the least at one k-point, among the states within 0.1 eV of the edge.", "Spin–orbit coupling on its heavy atoms can change the masses markedly.", "Coordinates of k are in the reciprocal axes of the conventional cell.", "The remaining notes are on the crystal's structure and ground state.", "Rough estimates, from structures that learned potentials relaxed, put some other structures of this formula higher, and DFT didn't calculate them.", "Nearly all the compounds of Fr from which the hull is built are copies of like elements' compounds, so a missing competing phase is likelier than usual.", "Without spin–orbit coupling, the gap in r²SCAN+rVV10 of a compound of Pb, Bi or Po can be far wider than the real one, as it is in PbTe and Bi₂Te₃.", "With spin–orbit coupling a gap in r²SCAN+rVV10 is usually too narrow, so it needn't be nearer the real one than the gap without."], "values": {"electron_mass_mₑ": 0.21, "electron_masses_by_direction_mₑ": {"in the ab plane": 0.15, "along c": 0.87}, "electron_density_of_states_mass_mₑ": 0.25, "effective_density_of_conduction_states_at_300_K_per_cm3": 3.2e+18, "conduction_bottom_at": "zone-boundary point k = (0, 0, 1.5)", "distance_to_the_next_conduction_band_eV": 1.37, "hole_mass_mₑ": 0.89, "hole_masses_by_direction_mₑ": {"in the ab plane": 0.73, "along c": 1.6}, "hole_density_of_states_mass_mₑ": 4.7, "effective_density_of_valence_states_at_300_K_per_cm3": 2.6e+20, "valence_top_at": "near k = (0.23, 0.23, 1.5)", "distance_to_the_next_valence_band_eV": 0.42}, "structure": {"cell": {"a": 4.316, "c": 25.538}, "sites": [["Fr", "3a", 0, 0, 0], ["Bi", "3b", 0, 0, 0.5], ["Se", "6c", 0, 0, 0.2301]], "relaxed_in": "r²SCAN+rVV10", "starting_structure": "a guess, made by putting other elements into another crystal's structure, with its cell estimated from like compounds, by learned potentials and a fit to DFT's volumes"}, "ground_state": {"method": "r²SCAN+rVV10", "program": "dft", "energy_above_hull_meV_per_atom": 0, "magnetic_order": "none"}, "run_times": {"this_property": ["r²SCAN+rVV10 single point with band energies, 5 runs (4 atoms, 81 k-points): from 12 s (bands at 1 k-point) to 28 s (bands at 265 k-points) on 4 vCPUs, summing to 97 s.", "r²SCAN+rVV10 single point with band energies, 2 runs (4 atoms, 81 k-points, bands at 320 k-points): 10 to 15 s each on 16 vCPUs (Intel Xeon).", "BoltzTraP2, band interpolation and Boltzmann transport (4 atoms, 2 bands, 820 irreducible k-points): 25 s on 4 vCPUs (AMD EPYC).", "Together these used 15 vCPU-minutes."]}}